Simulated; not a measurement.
{"series": "Bi on Zn's site in different crystals", "what_changes": "the host, in order of its band gap", "about": "These values are gathered from the members' own records, and the series may have further members that aren't given here. A pair of members is compared in the methods that have both. The methods disagree on it if two put it in opposite orders, each by more than any stated margin, and it's otherwise too close to tell if one is within that margin. Signs are counted likewise. A percentage is null where the mean size is within the margin. Agreement between methods doesn't show that they're right.", "quantities": [{"quantity": "the donor level, at which it stops being positive, in eV below the conduction-band bottom", "methods_and_checks": ["Each member is one guest atom in a supercell at one k-point, corrected for the cell's size, and usually by a larger cell in r²SCAN, which in narrow gaps has four. With VASP its structures were searched for in PBEsol and relaxed in r²SCAN, with rVV10 where that is named. The hybrids HSE06 and DD-RSH-CAM, in our DFT code, start mainly from those and from each other's, and r²SCAN's levels are set against HSE06's band edges, so the three aren't independent. Spin–orbit coupling is left out. Where an element has several sites, members may be on different ones. A value that isn't settled is left out, and the members' own records have further doubts. On 104 measured levels r²SCAN was 14% of the gap off on average, which passed our mark. It missed on 3d metals on a site and in Ge. On 105 measured levels HSE06 was 13% of the gap off on average, which passed our mark. It missed on 3d metals on a site, on interstitials and in Ge. On 98 measured levels DD-RSH-CAM was 16% of the gap off on average, which passed our mark. It missed on 3d metals on a site, on interstitials, in Ge, on single acceptors, on interstitial hydrogen and on 3d metals. The tests of the method as it's run here weren't blind: the calculation, and our rules for which values count, were refined after results on those cases had been seen, though nothing was fitted to them. In earlier blind tests against measurement, all three passed our mark on hydrogen and missed it on single donors, and r²SCAN passed it on 3d metals and missed it on single acceptors. A level in the gap is never negative, so the tally of signs says nothing here."], "members": [{"member": "ZnO (P6_3mc)", "note": "A hydrogen-like model gives it in each method.", "r²SCAN": 0.03, "HSE06": 0.03, "DD-RSH-CAM": 0.03}, {"member": "ZnInGaO4 (R3m)", "note": "A hydrogen-like model gives it in each method.", "r²SCAN": 0.03, "HSE06": 0.03, "DD-RSH-CAM": 0.03}, {"member": "ZnTe (F-43m)", "r²SCAN+rVV10": 0.82, "HSE06": 0.81, "DD-RSH-CAM": 1.17}, {"member": "ZnSe (F-43m)", "note": "It rests on a trapped carrier's orbital in r²SCAN.", "r²SCAN": 0.51, "HSE06": 0.37, "DD-RSH-CAM": 0.73}, {"member": "MgZn7Se8 (F-43m)", "note": "It rests on a trapped carrier's orbital in r²SCAN.", "r²SCAN": 0.52, "HSE06": 0.37, "DD-RSH-CAM": 0.75}, {"member": "Zn2SnO4 (P4_122)", "note": "A hydrogen-like model gives it in each method. It has no larger supercell.", "r²SCAN": 0.03, "HSE06": 0.03, "DD-RSH-CAM": 0.03}, {"member": "MgZn3Se4 (P-43m)", "note": "It rests on a trapped carrier's orbital in r²SCAN.", "r²SCAN": 0.7, "HSE06": 0.47, "DD-RSH-CAM": 0.84}, {"member": "Zn4SeS3 (P-43m)", "note": "It rests on a trapped carrier's orbital in r²SCAN.", "r²SCAN": 0.95, "HSE06": 0.79, "DD-RSH-CAM": 1.08}, {"member": "MgZnSe2 (P-4m2)", "note": "It rests on a trapped carrier's orbital in r²SCAN+rVV10.", "r²SCAN+rVV10": 0.98, "HSE06": 0.71, "DD-RSH-CAM": 1.1}, {"member": "MgZnO2 (Pmc2_1)", "note": "A hydrogen-like model gives it in each method.", "r²SCAN": 0.08, "HSE06": 0.08, "DD-RSH-CAM": 0.08}, {"member": "ZnS (F-43m)", "r²SCAN": 0.92, "HSE06": 0.93, "DD-RSH-CAM": 1.24}], "agreement": {"margin": 0.05, "all methods": {"on_each_member's_sign": {"agree": 8, "disagree": 0, "too_close_to_tell": 3}, "on_each_pair's_order": {"agree": 44, "disagree": 1, "too_close_to_tell": 10}}, "DD-RSH-CAM against HSE06": {"on_each_member's_sign": {"agree": 8, "disagree": 0, "too_close_to_tell": 3}, "on_each_pair's_order": {"agree": 46, "disagree": 0, "too_close_to_tell": 9}, "mean_difference": 0.224, "mean_absolute_difference_as_percent_of_the_mean_size": 53.2, "mean_absolute_difference_in_changes_between_members_as_percent_of_their_mean_size": 47.7}, "r²SCAN against HSE06": {"on_each_member's_sign": {"agree": 6, "disagree": 0, "too_close_to_tell": 3}, "on_each_pair's_order": {"agree": 28, "disagree": 0, "too_close_to_tell": 8}, "mean_difference": 0.0744, "mean_absolute_difference_as_percent_of_the_mean_size": 22.3, "mean_absolute_difference_in_changes_between_members_as_percent_of_their_mean_size": 26.7}, "r²SCAN+rVV10 against HSE06": {"on_each_member's_sign": {"agree": 2, "disagree": 0}, "on_each_pair's_order": {"agree": 0, "disagree": 1}, "mean_difference": 0.14, "mean_absolute_difference_as_percent_of_the_mean_size": 18.4, "mean_absolute_difference_in_changes_between_members_as_percent_of_their_mean_size": 260.0}}}, {"quantity": "the acceptor level, at which it turns negative, in eV above the valence-band top", "methods_and_checks": ["Each member is one guest atom in a supercell at one k-point, corrected for the cell's size, and usually by a larger cell in r²SCAN, which in narrow gaps has four. With VASP its structures were searched for in PBEsol and relaxed in r²SCAN, with rVV10 where that is named. The hybrids HSE06 and DD-RSH-CAM, in our DFT code, start mainly from those and from each other's, and r²SCAN's levels are set against HSE06's band edges, so the three aren't independent. Spin–orbit coupling is left out. Where an element has several sites, members may be on different ones. A value that isn't settled is left out, and the members' own records have further doubts. On 104 measured levels r²SCAN was 14% of the gap off on average, which passed our mark. It missed on 3d metals on a site and in Ge. On 105 measured levels HSE06 was 13% of the gap off on average, which passed our mark. It missed on 3d metals on a site, on interstitials and in Ge. On 98 measured levels DD-RSH-CAM was 16% of the gap off on average, which passed our mark. It missed on 3d metals on a site, on interstitials, in Ge, on single acceptors, on interstitial hydrogen and on 3d metals. The tests of the method as it's run here weren't blind: the calculation, and our rules for which values count, were refined after results on those cases had been seen, though nothing was fitted to them. In earlier blind tests against measurement, all three passed our mark on hydrogen and missed it on single donors, and r²SCAN passed it on 3d metals and missed it on single acceptors. A level in the gap is never negative, so the tally of signs says nothing here."], "members": [{"member": "ZnO (P6_3mc)", "note": "None is counted, though there may be one, in each method."}, {"member": "ZnInGaO4 (R3m)", "note": "None is counted, though there may be one, in each method."}, {"member": "ZnTe (F-43m)", "r²SCAN+rVV10": 1.84, "HSE06": 1.85, "DD-RSH-CAM": 2.05}, {"member": "ZnSe (F-43m)", "note": "None is counted, though there may be one, in r²SCAN and HSE06.", "DD-RSH-CAM": 2.9}, {"member": "MgZn7Se8 (F-43m)", "note": "None is counted, though there may be one, in r²SCAN and HSE06.", "DD-RSH-CAM": 3.05}, {"member": "Zn2SnO4 (P4_122)", "note": "None is counted, though there may be one, in each method. It has no larger supercell."}, {"member": "MgZn3Se4 (P-43m)", "note": "None is counted, though there may be one, in r²SCAN.", "HSE06": 2.6, "DD-RSH-CAM": 3.02}, {"member": "Zn4SeS3 (P-43m)", "note": "It isn't settled in r²SCAN.", "HSE06": 2.79, "DD-RSH-CAM": 3.22}, {"member": "MgZnSe2 (P-4m2)", "note": "It isn't settled in r²SCAN+rVV10.", "HSE06": 2.65, "DD-RSH-CAM": 3.11}, {"member": "MgZnO2 (Pmc2_1)", "note": "None is counted, though there may be one, in each method."}, {"member": "ZnS (F-43m)", "r²SCAN": 3.13, "HSE06": 3.07, "DD-RSH-CAM": 3.49}], "agreement": {"margin": 0.05, "all methods": {"on_each_member's_sign": {"agree": 5, "disagree": 0}, "on_each_pair's_order": {"agree": 9, "disagree": 0, "too_close_to_tell": 1}}, "HSE06 against DD-RSH-CAM": {"on_each_member's_sign": {"agree": 5, "disagree": 0}, "on_each_pair's_order": {"agree": 9, "disagree": 0, "too_close_to_tell": 1}, "mean_difference": -0.386, "mean_absolute_difference_as_percent_of_the_mean_size": 13.0, "mean_absolute_difference_in_changes_between_members_as_percent_of_their_mean_size": 17.2}}}, {"quantity": "formation energy from the elements at 0 K, with the Fermi level in mid-gap, in eV", "methods_and_checks": ["The guest comes from its element at 0 K, and any atom that it replaces returns to its own, so no compound limits their chemical potentials. The Fermi level is in the middle of HSE06's gap, and each method has its own lowest charge there. The elements have r²SCAN's structures and magnetic orders in each method, but for weak moments and moves worth under 0.05 eV, and any change that r²SCAN found in a larger supercell is added in each. Unless it's noted otherwise, the r²SCAN and rev-vdW-DF2 values are VASP's, shifted by our DFT code's difference from it on single points in r²SCAN. The HSE06 value comes from the same code and supercells as its levels, with no dispersion forces. The rev-vdW-DF2 value comes from single points in VASP on r²SCAN's structures and spins, at each charge within 0.5 eV of the lowest in r²SCAN. HSE06's and rev-vdW-DF2's formation energies haven't been checked against measurements."], "members": [{"member": "ZnO (P6_3mc)", "r²SCAN": 1.45, "HSE06": 1.77, "rev-vdW-DF2": 1.25}, {"member": "ZnInGaO4 (R3m)", "r²SCAN": 1.22, "HSE06": 1.46, "rev-vdW-DF2": 1.03}, {"member": "ZnTe (F-43m)", "r²SCAN+rVV10": 2.3, "HSE06": 2.61, "rev-vdW-DF2": 2.2}, {"member": "ZnSe (F-43m)", "r²SCAN": 2.31, "HSE06": 2.53, "rev-vdW-DF2": 2.09}, {"member": "MgZn7Se8 (F-43m)", "r²SCAN": 2.11, "HSE06": 2.35, "rev-vdW-DF2": 1.94}, {"member": "Zn2SnO4 (P4_122)", "note": "It has no larger supercell.", "r²SCAN": 1.13, "HSE06": 1.41, "rev-vdW-DF2": 1.01}, {"member": "MgZn3Se4 (P-43m)", "r²SCAN": 2.07, "HSE06": 2.28, "rev-vdW-DF2": 1.86}, {"member": "Zn4SeS3 (P-43m)", "r²SCAN": 2.65, "HSE06": 2.88, "rev-vdW-DF2": 2.43}, {"member": "MgZnSe2 (P-4m2)", "r²SCAN+rVV10": 1.94, "HSE06": 2.23, "rev-vdW-DF2": 1.82}, {"member": "MgZnO2 (Pmc2_1)", "r²SCAN": 1.82, "HSE06": 2.1, "rev-vdW-DF2": 1.6}, {"member": "ZnS (F-43m)", "r²SCAN": 2.92, "HSE06": 3.16, "rev-vdW-DF2": 2.68}], "agreement": {"margin": 0.1, "all methods": {"on_each_member's_sign": {"agree": 11, "disagree": 0}, "on_each_pair's_order": {"agree": 51, "disagree": 0, "too_close_to_tell": 4}}, "rev-vdW-DF2 against HSE06": {"on_each_member's_sign": {"agree": 11, "disagree": 0}, "on_each_pair's_order": {"agree": 51, "disagree": 0, "too_close_to_tell": 4}, "mean_difference": -0.443, "mean_absolute_difference_as_percent_of_the_mean_size": 19.7, "mean_absolute_difference_in_changes_between_members_as_percent_of_their_mean_size": 7.1}, "r²SCAN against HSE06": {"on_each_member's_sign": {"agree": 9, "disagree": 0}, "on_each_pair's_order": {"agree": 34, "disagree": 0, "too_close_to_tell": 2}, "mean_difference": -0.251, "mean_absolute_difference_as_percent_of_the_mean_size": 11.3, "mean_absolute_difference_in_changes_between_members_as_percent_of_their_mean_size": 5.5}, "r²SCAN+rVV10 against HSE06": {"on_each_member's_sign": {"agree": 2, "disagree": 0}, "on_each_pair's_order": {"agree": 1, "disagree": 0}, "mean_difference": -0.3, "mean_absolute_difference_as_percent_of_the_mean_size": 12.4, "mean_absolute_difference_in_changes_between_members_as_percent_of_their_mean_size": 5.3}}}]}